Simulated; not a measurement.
{"series": "Ions by the loss of NH2 from TiFₙ(NH2), in the gas", "what_changes": "the number of F ligands, n", "about": "These values are gathered from the members' own records, and the series may have further members that aren't given here. A pair of members is compared in the methods that have both. The methods disagree on it if two put it in opposite orders, each by more than any stated margin, and it's otherwise too close to tell if one is within that margin. Signs are counted likewise. A percentage is null where the mean size is within the margin. Agreement between methods doesn't show that they're right.", "quantities": [{"quantity": "the threshold at 0 K of dissociative attachment, with the electron on what is lost, in eV", "methods_and_checks": ["A threshold is the least energy that an electron has to bring for the parts at rest, with no barrier or resonance calculated, and a negative one means that the step gives out energy. Single points in PySCF, in a triple-zeta basis with diffuse functions (quadruple zeta for CCSD(T)), on ωB97X-D3(BJ) structures, with a shared spin–orbit shift and, unless the value is vertical, zero-point energy. A member may never have been made. Each ion has the lowest form that any start reached. Other isomers weren't searched for, and may lie lower. Thresholds of attachment aren't checked against measurements."], "members": [{"member": "e⁻ + Ti(NH2) → Ti + NH2⁻", "note": "The methods disagree on the spin of Ti: the quintet is lower in r²SCAN-D4, by up to 0.37 eV. The relaxed Ti is taken as the triplet in every method.", "ωB97M-V": 2.6, "PBE0-D3(BJ)": 3.09, "r²SCAN-D4": 3.46, "B2GP-PLYP-D3(BJ)": 2.58, "CCSD(T)": 2.53}, {"member": "e⁻ + TiF(NH2) → TiF + NH2⁻", "ωB97M-V": 3.33, "PBE0-D3(BJ)": 3.37, "r²SCAN-D4": 3.41, "B2GP-PLYP-D3(BJ)": 3.4, "CCSD(T)": 3.47}, {"member": "e⁻ + TiF2(NH2) → TiF2 + NH2⁻", "ωB97M-V": 3.4, "PBE0-D3(BJ)": 3.48, "r²SCAN-D4": 3.57, "B2GP-PLYP-D3(BJ)": 3.43, "CCSD(T)": 3.53}, {"member": "e⁻ + TiF3(NH2) → TiF3 + NH2⁻", "ωB97M-V": 2.75, "PBE0-D3(BJ)": 2.91, "r²SCAN-D4": 3.13, "B2GP-PLYP-D3(BJ)": 2.91, "CCSD(T)": 2.9}], "agreement": {"margin": 0.05, "all methods": {"on_each_member's_sign": {"agree": 4, "disagree": 0}, "on_each_pair's_order": {"agree": 3, "disagree": 1, "too_close_to_tell": 2}}, "PBE0-D3(BJ) against ωB97M-V": {"on_each_member's_sign": {"agree": 4, "disagree": 0}, "on_each_pair's_order": {"agree": 5, "disagree": 1}, "mean_difference": 0.193, "mean_absolute_difference_as_percent_of_the_mean_size": 6.4, "mean_absolute_difference_in_changes_between_members_as_percent_of_their_mean_size": 48.0}, "r²SCAN-D4 against ωB97M-V": {"on_each_member's_sign": {"agree": 4, "disagree": 0}, "on_each_pair's_order": {"agree": 4, "disagree": 1, "too_close_to_tell": 1}, "mean_difference": 0.372, "mean_absolute_difference_as_percent_of_the_mean_size": 12.3, "mean_absolute_difference_in_changes_between_members_as_percent_of_their_mean_size": 85.6}, "B2GP-PLYP-D3(BJ) against ωB97M-V": {"on_each_member's_sign": {"agree": 4, "disagree": 0}, "on_each_pair's_order": {"agree": 5, "disagree": 0, "too_close_to_tell": 1}, "mean_difference": 0.06, "mean_absolute_difference_as_percent_of_the_mean_size": 2.3, "mean_absolute_difference_in_changes_between_members_as_percent_of_their_mean_size": 19.5}, "CCSD(T) against ωB97M-V": {"on_each_member's_sign": {"agree": 4, "disagree": 0}, "on_each_pair's_order": {"agree": 6, "disagree": 0}, "mean_difference": 0.0875, "mean_absolute_difference_as_percent_of_the_mean_size": 4.1, "mean_absolute_difference_in_changes_between_members_as_percent_of_their_mean_size": 22.5}}}, {"quantity": "the threshold at 0 K of dissociative ionisation, in eV", "methods_and_checks": ["A threshold is the least energy that an electron has to bring for the parts at rest, with no barrier or resonance calculated, and a negative one means that the step gives out energy. Single points in PySCF, in a triple-zeta basis with diffuse functions (quadruple zeta for CCSD(T)), on ωB97X-D3(BJ) structures, with a shared spin–orbit shift and, unless the value is vertical, zero-point energy. A member may never have been made. Each ion has the lowest form that any start reached. Other isomers weren't searched for, and may lie lower. The check that follows covers only the members that are marked as within it. On 16 measured thresholds of dissociative ionisation (of halomethanes, three hydrides and three carbonyls), ωB97M-V is off by a mean of 0.25 eV (2.1%), which passes the limit of 3% that was set beforehand, as do its trends."], "members": [{"member": "e⁻ + Ti(NH2) → Ti⁺ + NH2 + 2 e⁻", "note": "ωB97M-V is 0.47 eV from CCSD(T) for this value, so the main value is unsure.", "ωB97M-V": 9.87, "PBE0-D3(BJ)": 10.05, "r²SCAN-D4": 10.11, "B2GP-PLYP-D3(BJ)": 10.05, "CCSD(T)": 10.34}, {"member": "e⁻ + TiF(NH2) → TiF⁺ + NH2 + 2 e⁻", "ωB97M-V": 10.82, "PBE0-D3(BJ)": 10.91, "r²SCAN-D4": 11.08, "B2GP-PLYP-D3(BJ)": 10.93, "CCSD(T)": 11.12}, {"member": "e⁻ + TiF2(NH2) → TiF2⁺ + NH2 + 2 e⁻", "ωB97M-V": 11.91, "PBE0-D3(BJ)": 11.92, "r²SCAN-D4": 11.97, "B2GP-PLYP-D3(BJ)": 11.97, "CCSD(T)": 12.13}, {"member": "e⁻ + TiF3(NH2) → TiF3⁺ + NH2 + 2 e⁻", "ωB97M-V": 12.88, "PBE0-D3(BJ)": 12.82, "r²SCAN-D4": 12.71, "B2GP-PLYP-D3(BJ)": 12.91, "CCSD(T)": 13.02}], "agreement": {"margin": 0.05, "all methods": {"on_each_member's_sign": {"agree": 4, "disagree": 0}, "on_each_pair's_order": {"agree": 6, "disagree": 0}}, "PBE0-D3(BJ) against ωB97M-V": {"on_each_member's_sign": {"agree": 4, "disagree": 0}, "on_each_pair's_order": {"agree": 6, "disagree": 0}, "mean_difference": 0.055, "mean_absolute_difference_as_percent_of_the_mean_size": 0.7, "mean_absolute_difference_in_changes_between_members_as_percent_of_their_mean_size": 7.9}, "r²SCAN-D4 against ωB97M-V": {"on_each_member's_sign": {"agree": 4, "disagree": 0}, "on_each_pair's_order": {"agree": 6, "disagree": 0}, "mean_difference": 0.0975, "mean_absolute_difference_as_percent_of_the_mean_size": 1.6, "mean_absolute_difference_in_changes_between_members_as_percent_of_their_mean_size": 14.5}, "B2GP-PLYP-D3(BJ) against ωB97M-V": {"on_each_member's_sign": {"agree": 4, "disagree": 0}, "on_each_pair's_order": {"agree": 6, "disagree": 0}, "mean_difference": 0.095, "mean_absolute_difference_as_percent_of_the_mean_size": 0.8, "mean_absolute_difference_in_changes_between_members_as_percent_of_their_mean_size": 4.9}, "CCSD(T) against ωB97M-V": {"on_each_member's_sign": {"agree": 4, "disagree": 0}, "on_each_pair's_order": {"agree": 6, "disagree": 0}, "mean_difference": 0.282, "mean_absolute_difference_as_percent_of_the_mean_size": 2.5, "mean_absolute_difference_in_changes_between_members_as_percent_of_their_mean_size": 10.6}}}, {"quantity": "the threshold at 0 K of dissociative attachment, with the electron on what remains, in eV", "methods_and_checks": ["A threshold is the least energy that an electron has to bring for the parts at rest, with no barrier or resonance calculated, and a negative one means that the step gives out energy. Single points in PySCF, in a triple-zeta basis with diffuse functions (quadruple zeta for CCSD(T)), on ωB97X-D3(BJ) structures, with a shared spin–orbit shift and, unless the value is vertical, zero-point energy. A member may never have been made. Each ion has the lowest form that any start reached. Other isomers weren't searched for, and may lie lower. Thresholds of attachment aren't checked against measurements."], "members": [{"member": "e⁻ + Ti(NH2) → Ti⁻ + NH2", "ωB97M-V": 3.21, "PBE0-D3(BJ)": 3.25, "r²SCAN-D4": 3.16, "B2GP-PLYP-D3(BJ)": 3.34, "CCSD(T)": 3.35}, {"member": "e⁻ + TiF(NH2) → TiF⁻ + NH2", "ωB97M-V": 3.03, "PBE0-D3(BJ)": 3.11, "r²SCAN-D4": 3.22, "B2GP-PLYP-D3(BJ)": 3.13, "CCSD(T)": 3.11}, {"member": "e⁻ + TiF2(NH2) → TiF2⁻ + NH2", "ωB97M-V": 3.0, "PBE0-D3(BJ)": 3.18, "r²SCAN-D4": 3.27, "B2GP-PLYP-D3(BJ)": 3.09, "CCSD(T)": 3.15}, {"member": "e⁻ + TiF3(NH2) → TiF3⁻ + NH2", "note": "In the reference determinant of CCSD(T), TiF3⁻ is a mixture of spins (⟨S²⟩ is 0.57, against 0.00 for a pure singlet), which makes CCSD(T) less sure.", "ωB97M-V": 2.35, "PBE0-D3(BJ)": 2.56, "r²SCAN-D4": 2.8, "B2GP-PLYP-D3(BJ)": 2.64, "CCSD(T)": 2.64}], "agreement": {"margin": 0.05, "all methods": {"on_each_member's_sign": {"agree": 4, "disagree": 0}, "on_each_pair's_order": {"agree": 3, "disagree": 2, "too_close_to_tell": 1}}, "PBE0-D3(BJ) against ωB97M-V": {"on_each_member's_sign": {"agree": 4, "disagree": 0}, "on_each_pair's_order": {"agree": 5, "disagree": 0, "too_close_to_tell": 1}, "mean_difference": 0.128, "mean_absolute_difference_as_percent_of_the_mean_size": 4.4, "mean_absolute_difference_in_changes_between_members_as_percent_of_their_mean_size": 23.4}, "r²SCAN-D4 against ωB97M-V": {"on_each_member's_sign": {"agree": 4, "disagree": 0}, "on_each_pair's_order": {"agree": 3, "disagree": 2, "too_close_to_tell": 1}, "mean_difference": 0.215, "mean_absolute_difference_as_percent_of_the_mean_size": 8.3, "mean_absolute_difference_in_changes_between_members_as_percent_of_their_mean_size": 60.5}, "B2GP-PLYP-D3(BJ) against ωB97M-V": {"on_each_member's_sign": {"agree": 4, "disagree": 0}, "on_each_pair's_order": {"agree": 5, "disagree": 0, "too_close_to_tell": 1}, "mean_difference": 0.152, "mean_absolute_difference_as_percent_of_the_mean_size": 5.3, "mean_absolute_difference_in_changes_between_members_as_percent_of_their_mean_size": 24.1}, "CCSD(T) against ωB97M-V": {"on_each_member's_sign": {"agree": 4, "disagree": 0}, "on_each_pair's_order": {"agree": 5, "disagree": 0, "too_close_to_tell": 1}, "mean_difference": 0.165, "mean_absolute_difference_as_percent_of_the_mean_size": 5.7, "mean_absolute_difference_in_changes_between_members_as_percent_of_their_mean_size": 24.5}}}]}